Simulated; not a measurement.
{"formula": "SrTl2Po2", "space_group": "R-3m", "property": "refractive index and optical absorption", "method": {"name": "r²SCAN with spin–orbit coupling, by independent particles, with the shift that would give HSE06's gap without the coupling, and without excitons, local fields or phonons", "program": "dft", "known_error": "In our tests it missed 15 measured gaps of compounds of Tl, Pb or Bi by 0.4 eV on average, mostly too low, and eight refractive indices were 4% too high."}, "notes": ["Each transition is smeared by 0.1 eV, which limits how well an onset is placed.", "The remaining notes are on the crystal's structure and ground state.", "Nearly all the compounds of Po from which the hull is built are copies of like elements' compounds, so a missing competing phase is likelier than usual.", "The ground state's two gaps alone don't show whether spin–orbit coupling has inverted the bands.", "Without spin–orbit coupling, the gap in r²SCAN+rVV10 of a compound of Pb, Bi or Po can be far wider than the real one, as it is in PbTe and Bi₂Te₃.", "With spin–orbit coupling a gap in r²SCAN+rVV10 is usually too narrow, unless the bands are inverted, so it needn't be nearer the real one than the gap without."], "values": {"refractive_index_at_long_wavelengths": 3.59, "electronic_permittivity": 12.9, "refractive_index_at_589_nm": 4.14, "refractive_index_at_589_nm_by_polarisation": {"across c": 4.21, "along c": 4.06}, "birefringence_at_long_wavelengths": 0.398, "birefringence_at_589_nm": 0.15, "abbe_number": null, "onset_of_direct_absorption_at_1_per_μm_eV": 0.94, "onset_above_band_gap_eV": 0.15, "onset_of_direct_absorption_at_10_per_μm_eV": 1.55, "direct_absorption_at_589_nm_per_μm": 34, "efficiency_of_an_ideal_solar_cell_0.5_μm_thick_by_direct_absorption_percent": 23.3}, "structure": {"cell": {"a": 4.832, "c": 28.005}, "sites": [["Sr", "3a", 0, 0, 0], ["Tl", "6c", 0, 0, 0.201], ["Po", "6c", 0, 0, 0.4037]], "relaxed_in": "r²SCAN+rVV10", "starting_structure": "a guess, made by putting other elements into another crystal's structure, with its cell estimated from like compounds, by learned potentials and a fit to DFT's volumes"}, "ground_state": {"method": "r²SCAN+rVV10", "program": "dft", "energy_above_hull_meV_per_atom": 20, "magnetic_order": "none"}, "notes_on_the_results": {"notes": ["Every transition is moved up by 0.12 eV, which without the coupling would make the least direct gap 1.75 eV, as in HSE06. The coupling narrows r²SCAN's least direct gap by 0.91 eV, to 0.73 eV, which the shift makes 0.85 eV. It narrows r²SCAN's band gap by 0.54 eV, and the same change turns the 1.33 eV in HSE06 into 0.79 eV.", "Some polarisation reaches 1 per μm at 0.90 eV, and at 1.14 eV all of them do, a spread of 0.24 eV. By axis, it is first reached at 0.90 eV across c and 1.14 eV along c.", "Up to 8 eV, the mean ε₂, smoothed by 0.1 eV, has a peak of 18 at 3.1 eV.", "Light of 589 nm lies above the direct gap, so the index there is the real part of a complex one, which we haven't tested and which can change fast with the wavelength. The mean index doesn't rise from 656 nm to 486, where it is 4.55 and 3.89, so it has no Abbe number.", "Sunlight (AM1.5G) offers 55.1 mA/cm² above the band gap of 0.79 eV, of which a film 500 nm thick on a mirror, with no reflection at its front, absorbs 50.0 by direct transitions. With only the radiative loss of a perfect absorber with that gap, a film's efficiency would be 23.3%.", "Without the coupling, by the same functional and shift, absorption would reach 1 per μm at 1.97 eV, which is 0.64 eV above its band gap of 1.33 eV; at 589 nm the absorption would be 3.5 per μm and the index 4.21; a film's efficiency would be 14.9%."]}, "run_times": {"this_property": ["r²SCAN single point, 2 runs (5 atoms): 4 s (50 k-points) and 10 s (256 k-points) on 4 vCPUs (Intel Xeon).", "r²SCAN single point with band energies, 2 runs (5 atoms, 50 k-points): 9 s (bands at 57 k-points) and 11 s (bands at 43 k-points) on 4 vCPUs (Intel Xeon).", "HSE06 single point with band energies (5 atoms, 100 k-points, bands at 5 k-points): 36 s on 16 vCPUs (Intel Xeon).", "r²SCAN+SOC single point with band energies (5 atoms, 50 k-points, with a search for the band edges over many further k-points): 1.7 min on 16 vCPUs (Intel Xeon).", "r²SCAN+SOC single point with independent-particle optics (5 atoms, 392 k-points, 10,584-point k-mesh for the optics, 76 empty bands): 20 min on 32 vCPUs (Intel Xeon).", "r²SCAN single point with independent-particle optics (5 atoms, 392 k-points, 10,584-point k-mesh for the optics, 38 empty bands): 70 s on 16 vCPUs (AMD EPYC).", "r²SCAN single point with independent-particle optics (5 atoms, 100 k-points, 38 empty bands, k·p interpolation between the k-points): 6.8 min on 4 vCPUs (Intel Xeon).", "Together these used 12 vCPU-hours."]}}